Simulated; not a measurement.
{"property": "formation energy and charge levels of a defect in a 2D semiconductor or insulator", "host": "monolayer WSe₂ (2H) under 2% biaxial compression", "formula": "WSe2", "defect": "an interstitial of Se inside the layer", "symbol": "Se_i", "series": ["Interstitials in monolayer WSe₂ under 2% biaxial compression, with what is put in changing", "Se_i in monolayer WSe₂, with the biaxial strain changing"], "method": "Plane-wave PAW DFT in our DFT code, on a free-standing monolayer that repeats only in its plane, with no symmetry and no vibrations. r²SCAN+rVV10 made 107 rough relaxations in a cell of 48 sites at one k-point, from different sites, remade bonds, random moves and net spins, and from the lowest neutral shapes among 120 relaxations in the learned potential PET-MAD and in another. r²SCAN+rVV10 relaxed the lowest few at each charge in the main cell of 108 sites at Γ, and HSE06, which has no dispersion here, relaxed the lowest few of those, and each charge's shape at the next. r²SCAN+rVV10 also tried HSE06's lowest. rev-vdW-DF2 relaxed only r²SCAN+rVV10's lowest, or failing that HSE06's. Each of these three functionals has its own lattice, which is strained and held. Forces were brought under 0.025 eV/Å. The charges from −2 to +2 were tried. The screened hybrid is a single point on HSE06's structure. It is r²SCAN with a share of exact exchange that follows the sheet's calculated screening, from 7% at short range to 100% at long range. Spin–orbit coupling is only in the values that name it, which are single points with any moment along the normal. Each listed charge's lowest state in the main cell was tested by our DFT code's search for lower electronic states. A charged cell is corrected to a lone defect by our own form of the dielectric-slab correction (after Komsa and others, Phys. Rev. X 4, 031044), with r²SCAN+rVV10's static polarisabilities and the far atoms' potentials.", "lab_check_and_known_error": "This kind missed its lab check for levels, sites and ionisation energies, and passed it for the type of doping. The levels were measured by tunnelling in Mo and W dichalcogenides on substrates, while these sheets are free, and are themselves uncertain by 0.1 to 0.35 eV. With spin–orbit shifts added, HSE06's one-electron levels missed 21 measured depths by 0.30 eV on average (14% of the gap, against a mark of 10%), mostly by being shallower, and ordered 87% of clearly different pairs rightly. Its charge transition levels missed 12 by 0.29 eV (15%), the screened hybrid's by 0.27 (14%), and both ordered only 55% rightly. HSE06 had the measured type of doping in 24 of 26 cases, and the site, shape or spin in 10 of 14, some of them measured on thicker crystals, and two hosts' ionisation energies missed by 3% on average. Before doubtful measurements were set aside those were 25 of 29, 10 of 15 and, for three hosts, 6%. No formation energy was checked against a measurement. In r²SCAN+rVV10, and mostly in Mo and W dichalcogenides, a cell about twice as large moved formation energies and levels by 0.02 eV on average (under 1% of the mean energy or gap), though a shallow carrier's can move by 0.2. In that functional VASP repeated 49 formation energies to 0.02 eV on average (0.7% of their mean size), and 99 levels to under 0.01 eV (0.3% of the gap). In 59 cases from across this kind, a search with three times the starts found an HSE06 state that was over 0.1 eV lower (4% of a typical gap) at 10 of 195 charges, by up to 0.85 eV, though at none in a Mo or W dichalcogenide.", "definitions": "A defect counts as named while its guests stay near their sites and no other atom leaves its own by most of a bond. Other defects of the same atoms, such as swaps, weren't searched in full. Charge transition levels are thermodynamic, between the lowest shapes and spins found at each charge, and include the weakly screened energy of charging a sheet in vacuum. Of the band gaps, only the screened hybrid's and G₀W₀'s have that energy too, so a level just beyond another method's edge (a negative depth) can be inside a free sheet's gap. The screened hybrid's depths can be a few tenths of an eV too large, as its gap is mostly wider than G₀W₀'s and lacks spin–orbit coupling. A substrate or a dielectric would narrow the gap, and make donors and acceptors shallower. A carrier spreads over the cell if its mean weight on the outer half of the atoms is over 60% of that on all. A charge that is only such a carrier isn't counted, and a method that doesn't hold a charge has no value for its levels. A defect that is positive at mid-gap acts as a donor, and one that is negative as an acceptor, while a neutral one may still be a deep trap. There two charges are given where a level lies within 0.1 eV, and a neutral defect's spread carrier counts as given up. The screening length is 2π times the in-plane polarisability. One-electron levels are Kohn–Sham eigenvalues above that method's valence band, aligned by the far atoms with no charge correction. They're among the ten bands on either side of the last filled one, less those that spread over the cell. Without spin or spin–orbit coupling each holds two electrons. HSE06's solid reservoirs have r²SCAN+rVV10's cells, which are scaled to its own minimum unless they hold layers, chains or molecules. In a limit that is rich in one of the host's elements, the monolayer sets the other's, and no further compound is considered. A method in which the monolayer is unstable against its elements has no such limits. Heights count from the bent sheet, and nearest atoms are in Å from the defect's middle, with z along the normal. Moments are Hirshfeld's. A small v is a vacancy.", "notes": ["In HSE06 and r²SCAN+rVV10 neutral Se_i is metastable, since the same atoms are lower as another defect, which is described at the end. No barrier between them was calculated, and no other neutral value is of that form.", "Se_i(0) has opposed moments in HSE06, which favours them, so it may be a broken-symmetry stand-in for the true spin state. Its largest moment is 0.5 μB there, and 0.0 in r²SCAN+rVV10.", "Se_i(-1) has another spin within 0.05 eV in HSE06, so its spin is undecided.", "At the charge -2 the atoms ended as another defect than HSE06's, or didn't settle, in rev-vdW-DF2, so those values are left out.", "This interstitial is highly metastable, and pushes one of the host's atoms off its site at only some charges. Each form is the lowest that stayed inside the sheet, so its levels and its stable and mid-gap charges may join different centres, and depend on which forms count."], "host_values": {"lattice_constants_Å": {"HSE06": [3.221], "r²SCAN+rVV10": [3.233], "rev-vdW-DF2": [3.238]}, "bonds_in_HSE06_Å": {"W–Se": [2.51]}, "band_gap_eV": {"HSE06": 2.15, "screened hybrid": 2.67, "r²SCAN+rVV10": 1.77, "rev-vdW-DF2": 1.55, "r²SCAN+rVV10 with spin–orbit coupling": 1.42}, "valence_band_from_the_vacuum_eV": {"HSE06": -5.4, "screened hybrid": -5.7, "r²SCAN+rVV10": -5.26, "rev-vdW-DF2": -5.24, "r²SCAN+rVV10 with spin–orbit coupling": -5.03}, "static_screening_length_in_r²SCAN+rVV10_Å": 43.5, "formation_energy_eV_per_formula_unit": {"HSE06": -1.9, "r²SCAN+rVV10": -1.58, "rev-vdW-DF2": -1.44}}, "formation_energy_when_neutral_eV": {"caution": "Some of these results are doubtful; see the notes after them.", "from solid Se (P3_121)": {"HSE06": 7.63, "r²SCAN+rVV10": 7.3, "rev-vdW-DF2": 6.9}, "W-rich": {"HSE06": 8.58, "r²SCAN+rVV10": 8.09, "rev-vdW-DF2": 7.62}, "Se-rich": {"HSE06": 7.63, "r²SCAN+rVV10": 7.3, "rev-vdW-DF2": 6.9}, "notes_on_the_results": {"caution": ["At the charge 0 the same atoms were 6.2 eV lower as another defect, in HSE06, which isn't counted."]}}, "energy_released_as_the_free_neutral_atom_joins_the_sheet_eV": {"HSE06": -5.27, "r²SCAN+rVV10": -4.6, "rev-vdW-DF2": -4.08}, "charge_with_the_Fermi_level_at_mid_gap": {"HSE06": "0", "screened hybrid": "0", "r²SCAN+rVV10": "0", "rev-vdW-DF2": "0"}, "charges_stable_within_the_gap": {"HSE06": [1, 0, -1], "screened hybrid": [2, 1, 0, -1]}, "charge_transition_levels": [{"transition": "(+2/+1)", "caution": "Some of these results are doubtful; see the notes after them.", "from_the_vacuum_eV": {"HSE06": -5.45, "screened hybrid": -5.49, "r²SCAN+rVV10": -5.53, "rev-vdW-DF2": -5.6, "r²SCAN+rVV10 with spin–orbit coupling": -5.5}, "above_the_valence_band_eV": {"HSE06": -0.05, "screened hybrid": 0.21, "r²SCAN+rVV10": -0.27, "rev-vdW-DF2": -0.37, "r²SCAN+rVV10 with spin–orbit coupling": -0.48}, "below_the_conduction_band_eV": {"HSE06": 2.2, "screened hybrid": 2.46, "r²SCAN+rVV10": 2.04, "rev-vdW-DF2": 1.91, "r²SCAN+rVV10 with spin–orbit coupling": 1.9}, "notes_on_the_results": {"caution": ["At the charge +2 the same atoms were 3.8 eV lower as another defect, in r²SCAN+rVV10's rough search, which isn't counted. At the charge +1 the same atoms were 0.8 eV lower as another defect, in r²SCAN+rVV10's rough search, which isn't counted."]}}, {"transition": "(+1/0)", "caution": "Some of these results are doubtful; see the notes after them.", "from_the_vacuum_eV": {"HSE06": -4.6, "screened hybrid": -4.61, "r²SCAN+rVV10": -4.64, "rev-vdW-DF2": -4.77, "r²SCAN+rVV10 with spin–orbit coupling": -4.62}, "above_the_valence_band_eV": {"HSE06": 0.8, "screened hybrid": 1.09, "r²SCAN+rVV10": 0.63, "rev-vdW-DF2": 0.47, "r²SCAN+rVV10 with spin–orbit coupling": 0.4}, "below_the_conduction_band_eV": {"HSE06": 1.35, "screened hybrid": 1.58, "r²SCAN+rVV10": 1.14, "rev-vdW-DF2": 1.08, "r²SCAN+rVV10 with spin–orbit coupling": 1.02}, "notes_on_the_results": {"caution": ["At the charge +1 the same atoms were 0.8 eV lower as another defect, in r²SCAN+rVV10's rough search, which isn't counted. At the charge 0 the same atoms were 6.2 eV lower as another defect, in HSE06, which isn't counted."]}}, {"transition": "(0/-1)", "caution": "Some of these results are doubtful; see the notes after them.", "from_the_vacuum_eV": {"HSE06": -3.41, "screened hybrid": -3.47, "r²SCAN+rVV10": -3.38, "rev-vdW-DF2": -3.38, "r²SCAN+rVV10 with spin–orbit coupling": -3.33}, "above_the_valence_band_eV": {"HSE06": 2.0, "screened hybrid": 2.23, "r²SCAN+rVV10": 1.89, "rev-vdW-DF2": 1.85, "r²SCAN+rVV10 with spin–orbit coupling": 1.69}, "below_the_conduction_band_eV": {"HSE06": 0.15, "screened hybrid": 0.43, "r²SCAN+rVV10": -0.12, "rev-vdW-DF2": -0.31, "r²SCAN+rVV10 with spin–orbit coupling": -0.27}, "notes_on_the_results": {"caution": ["At the charge 0 the same atoms were 6.2 eV lower as another defect, in HSE06, which isn't counted. At the charge -1 the same atoms were 6.0 eV lower as another defect, in HSE06, which isn't counted."]}}, {"transition": "(-1/-2)", "caution": "Some of these results are doubtful; see the notes after them.", "from_the_vacuum_eV": {"HSE06": -2.99, "screened hybrid": -3.01, "r²SCAN+rVV10": -3.08, "r²SCAN+rVV10 with spin–orbit coupling": -3.08}, "above_the_valence_band_eV": {"HSE06": 2.41, "screened hybrid": 2.69, "r²SCAN+rVV10": 2.18, "r²SCAN+rVV10 with spin–orbit coupling": 1.95}, "below_the_conduction_band_eV": {"HSE06": -0.26, "screened hybrid": -0.02, "r²SCAN+rVV10": -0.42, "r²SCAN+rVV10 with spin–orbit coupling": -0.52}, "notes_on_the_results": {"caution": ["At the charge -1 the same atoms were 6.0 eV lower as another defect, in HSE06, which isn't counted. At the charge -2 the same atoms were 1.4 eV lower as another defect, in r²SCAN+rVV10, which isn't counted."]}}], "agreement_of_the_methods": "HSE06, r²SCAN+rVV10 and rev-vdW-DF2 agree on the sign of the formation energy from the elements, and span 0.73 eV, or 10% of the largest. HSE06, screened hybrid, r²SCAN+rVV10 and rev-vdW-DF2 agree on its charge at mid-gap. From the vacuum, the 4 functionals' (+2/+1) levels span 0.15 eV, or 7% of HSE06's gap. From the vacuum, the 4 functionals' (+1/0) levels span 0.17 eV, or 8% of HSE06's gap. From the vacuum, the 4 functionals' (0/-1) levels span 0.09 eV, or 4% of HSE06's gap. From the vacuum, the 3 functionals' (-1/-2) levels span 0.09 eV, or 4% of HSE06's gap.", "states": [{"charge": 2, "method": "HSE06", "net_spin_μB": 0, "structure": "One W lies in the sheet's middle plane, in a hollow, with 7 Se at 2.44, 2.52 (×4) and 2.67 (×2) Å and 4 W at 2.50 (×2) and 3.67 (×2) Å. One Se lies 0.99 Å sideways from a site of W, with 2 Se at 2.40 Å and 3 W at 2.44 and 2.47 (×2) Å. From it, that site's other neighbours are 4 Se at 3.19 Å.", "Bader_charges_e": ["W +1.09", "Se -0.25"], "one_electron_levels_in_the_gap_eV": {"HSE06": ["1.10: empty, 56% on W, 44% on Se", "1.62: empty, 56% on W, 44% on Se", "1.74 (×2): empty, 53% on Se, 47% on W", "1.93: empty, 67% on W, 33% on Se", "1.99: empty, 51% on W, 49% on Se"], "r²SCAN+rVV10 with spin–orbit coupling": ["0.56 (×2): empty", "0.99 (×2): empty", "1.07 (×2): empty", "1.14 (×2): empty", "1.29 (×2): empty", "1.36 (×2): empty"]}, "charge_correction_eV": 3.05, "nearest_atoms": ["W -1.06 0.61 0.00", "Se 1.06 -0.61 0.00", "Se 2.15 -1.24 2.05", "Se 2.14 -1.24 -2.05", "W 1.95 -2.91 0.00", "W 3.50 -0.24 0.00", "W -1.35 3.10 0.00", "W -3.36 -0.38 0.00", "Se 0.22 1.95 1.70", "Se 0.22 1.95 -1.70", "Se -1.58 -1.17 1.70", "Se -1.58 -1.17 -1.70", "Se -2.91 1.68 1.59", "Se -2.91 1.68 -1.59", "W 1.86 2.84 0.00", "W -1.53 -3.03 0.00", "Se 3.41 1.73 1.64", "Se 3.41 1.73 -1.64", "Se 0.20 -3.82 1.64", "Se 0.20 -3.82 -1.64"]}, {"charge": 1, "method": "HSE06", "net_spin_μB": 1, "structure": "One W lies in the sheet's middle plane, in a hollow, with 7 Se at 2.44, 2.51 (×4) and 2.67 (×2) Å and 4 W at 2.50 (×2) and 3.66 (×2) Å. One Se lies 0.99 Å sideways from a site of W, with 2 Se at 2.42 Å and 3 W at 2.44 and 2.46 (×2) Å. From it, that site's other neighbours are 4 Se at 3.19 Å.", "largest_moments_μB": ["W 0.26", "W 0.26", "Se 0.05", "Se 0.05"], "Bader_charges_e": ["W +1.10", "Se -0.25"], "one_electron_levels_in_the_gap_eV": {"HSE06": ["0.83: up, filled, 55% on W, 44% on Se", "1.48: up, empty, 56% on W, 44% on Se", "1.77: up, empty, 52% on W, 48% on Se", "1.82: up, empty, 59% on Se, 41% on W", "1.96: up, empty, 66% on W, 34% on Se", "1.36: down, empty, 55% on W, 45% on Se", "1.83 (×3): down, empty, 52% on Se, 48% on W", "2.02: down, empty, 66% on W, 34% on Se"], "r²SCAN+rVV10 with spin–orbit coupling": ["0.51: filled", "0.78: empty", "0.97: empty", "1.13 (×2): empty", "1.19 (×2): empty", "1.21: empty", "1.34 (×2): empty", "1.38: empty"]}, "charge_correction_eV": 0.77, "nearest_atoms": ["W -1.06 0.61 0.00", "Se 1.06 -0.61 0.00", "Se 2.14 -1.24 -2.07", "Se 2.14 -1.24 2.07", "W 1.95 -2.90 0.00", "W 3.49 -0.23 0.00", "W -1.36 3.10 0.00", "W -3.36 -0.37 0.00", "Se 0.21 1.96 1.70", "Se 0.21 1.96 -1.70", "Se -1.59 -1.16 1.70", "Se -1.59 -1.16 -1.70", "Se -2.92 1.68 1.59", "Se -2.92 1.68 -1.59", "W 1.85 2.83 0.00", "W -1.53 -3.02 0.00", "Se 0.21 -3.81 1.65", "Se 0.21 -3.81 -1.65", "Se 3.41 1.73 1.65", "Se 3.41 1.73 -1.65"]}, {"charge": 0, "method": "HSE06", "net_spin_μB": 0, "structure": "One W lies in the sheet's middle plane, in a hollow, with 7 Se at 2.44, 2.51 (×4) and 2.68 (×2) Å and 4 W at 2.51 (×2) and 3.68 (×2) Å. One Se lies 1.00 Å sideways from a site of W, with 2 Se at 2.43 Å and 3 W at 2.45 (×2) and 2.46 Å. From it, that site's other neighbours are 4 Se at 3.19 Å.", "largest_moments_μB": ["W -0.50", "W 0.50"], "Bader_charges_e": ["W +1.11", "Se -0.25"], "one_electron_levels_in_the_gap_eV": {"HSE06": ["0.89: up, filled, 56% on W, 44% on Se", "1.81: up, empty, 50% on Se, 50% on W", "1.85: up, empty, 56% on W, 43% on Se", "1.91: up, empty, 60% on Se, 40% on W", "2.03: up, empty, 57% on W, 43% on Se", "0.89: down, filled, 56% on W, 44% on Se", "1.81: down, empty, 50% on Se, 50% on W", "1.85: down, empty, 56% on W, 43% on Se", "1.91: down, empty, 60% on Se, 40% on W", "2.03: down, empty, 57% on W, 43% on Se"], "r²SCAN+rVV10 with spin–orbit coupling": ["0.71 (×2): filled", "1.15 (×2): empty", "1.19 (×2): empty", "1.28 (×2): empty"]}, "nearest_atoms": ["W -1.06 0.61 0.00", "Se 1.06 -0.61 0.00", "Se 2.14 -1.24 -2.08", "Se 2.14 -1.24 2.08", "W 1.95 -2.90 0.00", "W 3.48 -0.24 0.00", "W -1.37 3.10 0.00", "W -3.37 -0.36 0.00", "Se 0.21 1.96 1.69", "Se 0.21 1.96 -1.69", "Se -1.59 -1.16 1.69", "Se -1.59 -1.16 -1.69", "Se -2.92 1.69 1.59", "Se -2.92 1.69 -1.59", "W -1.57 -3.03 0.00", "W 1.84 2.88 0.00", "Se 3.39 1.72 1.64", "Se 3.39 1.72 -1.64", "Se 0.21 -3.80 -1.64", "Se 0.21 -3.80 1.64"], "next_states_found": [{"higher_by_eV": {"HSE06": 0.11}, "net_spin_μB": 2, "structure": "One W lies in the sheet's middle plane, in a hollow, with 7 Se at 2.44, 2.51 (×4) and 2.68 (×2) Å and 4 W at 2.51 (×2) and 3.70 (×2) Å. One Se lies 1.01 Å sideways from a site of W, with 2 Se at 2.43 Å and 3 W at 2.44 and 2.46 (×2) Å. From it, that site's other neighbours are 4 Se at 3.19 Å."}, {"higher_by_eV": {"HSE06": 0.38}, "net_spin_μB": 2, "structure": "One Se lies 0.74 Å from the sheet's middle plane, in a hollow, with 3 W at 2.34 and 2.43 (×2) Å and 3 Se at 2.45 (×2) and 2.74 Å. Of the host's atoms, these have drawn apart: Se–W from 2.51 to 3.67 Å and Se–W from 2.51 to 3.68 Å. The sheet bends by 0.2 Å across the cell."}]}, {"charge": -1, "method": "HSE06", "net_spin_μB": 1, "structure": "One Se lies 1.02 Å from the sheet's middle plane, in a hollow, with 3 W at 2.36 and 2.48 (×2) Å and 3 Se at 2.53 (×2) and 2.71 Å. Of the host's atoms, these have drawn apart: Se–W from 2.51 to 3.75 Å (×2). The sheet bends by 0.2 Å across the cell.", "largest_moments_μB": ["W 1.13", "Se -0.18", "Se -0.18", "Se -0.15", "Se 0.12", "W 0.05", "W 0.05"], "Bader_charges_e": ["Se -0.34"], "one_electron_levels_in_the_gap_eV": {"HSE06": ["0.42: up, filled, 57% on W, 44% on Se", "0.66: up, filled, 58% on W, 42% on Se", "0.81: up, filled, 52% on Se, 48% on W", "1.74: up, empty, 66% on Se, 34% on W", "0.59: down, filled, 58% on Se, 42% on W", "0.92: down, filled, 74% on Se, 26% on W", "1.81: down, empty, 59% on W, 41% on Se", "1.95: down, empty, 57% on W, 43% on Se"], "r²SCAN+rVV10 with spin–orbit coupling": ["0.29: filled", "0.39: filled", "0.47: filled", "0.59: filled", "0.68: filled", "1.09: empty", "1.16: empty", "1.30: empty"]}, "charge_correction_eV": 0.78, "nearest_atoms": ["Se 0.00 0.00 -1.14", "W 0.00 1.83 0.34", "W 1.85 -1.49 -0.41", "W -1.85 -1.49 -0.41", "Se 2.22 0.36 -2.29", "Se -2.22 0.36 -2.29", "Se 0.00 -2.56 -2.03", "Se 1.68 0.35 1.48", "Se -1.68 0.35 1.48", "Se 0.00 -2.25 1.22", "Se 0.00 3.29 -1.61", "W 3.28 1.38 -0.13", "W -3.28 1.38 -0.13"], "next_states_found": [{"higher_by_eV": {"HSE06": 0.0}, "net_spin_μB": 3, "structure": "One Se lies 1.03 Å from the sheet's middle plane, in a hollow, with 3 W at 2.38 and 2.49 (×2) Å and 3 Se at 2.51 (×2) and 2.70 Å. Of the host's atoms, these have drawn apart: Se–W from 2.51 to 3.72 Å (×2). The sheet bends by 0.3 Å across the cell."}]}, {"charge": -2, "method": "HSE06", "net_spin_μB": 2, "structure": "One Se lies 1.37 Å from the sheet's middle plane, in a hollow, with 3 W at 2.42 and 2.61 (×2) Å and 3 Se at 2.52 (×2) and 2.68 Å. Of the host's atoms, these have drawn together: Se–Se from 3.22 to 2.74 Å (×2). Of the host's atoms, these have drawn apart: Se–W from 2.51 to 3.71 Å (×2). The sheet bends by 0.3 Å across the cell.", "largest_moments_μB": ["W 1.18", "Se 0.11", "W 0.08", "W 0.08", "W 0.07", "W 0.07"], "Bader_charges_e": ["Se -0.33"], "one_electron_levels_in_the_gap_eV": {"HSE06": ["0.12: up, filled, 60% on Se, 40% on W", "0.59: up, filled, 57% on W, 43% on Se", "0.80: up, filled, 54% on W, 46% on Se", "0.96: up, filled, 64% on Se, 36% on W", "1.19: up, filled, 53% on W, 47% on Se", "0.20: down, filled, 62% on Se, 38% on W", "0.96: down, filled, 71% on Se, 29% on W", "1.19: down, filled, 54% on Se, 46% on W", "1.95: down, empty, 57% on W, 44% on Se"], "r²SCAN+rVV10 with spin–orbit coupling": ["0.44: filled", "0.61 (×2): filled", "0.66: filled", "0.93: filled", "0.98: filled", "1.27: empty"]}, "charge_correction_eV": 3.14, "nearest_atoms": ["Se 0.00 0.00 -1.59", "W 0.00 1.73 0.11", "Se 2.38 0.31 -2.35", "Se -2.38 0.31 -2.35", "W 1.85 -1.51 -0.53", "W -1.85 -1.51 -0.53", "Se 0.00 -2.63 -2.11", "Se 0.00 3.30 -1.77", "Se 1.65 0.32 1.31", "Se -1.65 0.32 1.31", "Se 0.00 -2.25 1.09", "W 3.34 1.33 -0.21", "W -3.34 1.33 -0.20"]}], "lowest_neutral_shapes_of_the_search": [{"method": "r²SCAN+rVV10, roughly, in the small cell", "above_the_lowest_eV": 0.0, "net_spin_μB": 0, "structure": "One W lies in the sheet's middle plane, in a hollow, with 7 Se at 2.42, 2.51 (×4) and 2.69 (×2) Å and 4 W at 2.50 (×2) and 3.66 (×2) Å. One Se lies 0.97 Å sideways from a site of W, with 3 W at 2.42 (×2) and 2.44 Å and 2 Se at 2.45 Å. From it, that site's other neighbours are 4 Se at 3.15 (×2) and 3.17 (×2) Å. Of the host's atoms, these have drawn together: W–W from 3.23 to 2.86 Å and W–W from 3.23 to 2.88 Å."}, {"method": "r²SCAN+rVV10, roughly, in the small cell", "above_the_lowest_eV": 0.47, "net_spin_μB": 2, "structure": "One Se lies 0.74 Å from the sheet's middle plane, in a hollow, with 3 W at 2.34 and 2.45 (×2) Å and 3 Se at 2.45 (×2) and 2.75 Å. Of the host's atoms, these have drawn together: W–W from 3.23 to 2.85 Å (×2). Of the host's atoms, these have drawn apart: Se–W from 2.52 to 3.69 Å and Se–W from 2.52 to 3.70 Å. The sheet bends by 0.2 Å across the cell."}, {"method": "r²SCAN+rVV10, roughly, in the small cell", "above_the_lowest_eV": 0.51, "net_spin_μB": 0, "structure": "One W lies 0.71 Å along the normal and 0.90 Å sideways from a site of W, with 6 Se at 2.41 (×2), 2.48 (×2), 2.75 and 2.84 Å and 4 W at 2.66, 2.85, 3.22 and 3.87 Å. From it, that site's other neighbours are 2 Se at 3.59 and 4.10 Å. One Se lies 0.57 Å along the normal and 1.31 Å sideways from a site of W, with 4 Se at 2.39, 2.51, 2.81 and 2.85 Å and 3 W at 2.41, 2.45 and 2.47 Å. The sheet bends by 0.1 Å across the cell."}, {"method": "r²SCAN+rVV10, roughly, in the small cell", "above_the_lowest_eV": 0.8, "net_spin_μB": 0, "structure": "One W lies in the sheet's middle plane, in a hollow, with 7 Se at 2.43, 2.49 (×2), 2.58 (×2) and 2.69 (×2) Å and 4 W at 2.47, 2.50, 3.60 and 3.68 Å. One Se lies 1.25 Å sideways from a site of W, with 4 W at 2.39, 2.43, 2.53 and 3.37 Å and 4 Se at 2.50 (×2) and 2.78 (×2) Å. From it, that site's other neighbours are 2 Se at 3.58 Å. Of the host's atoms, these have drawn together: W–W from 3.23 to 2.88 Å."}], "the_same_neutral_atoms_as_another_defect": {"lower_by_eV": {"HSE06": 6.18, "r²SCAN+rVV10": 5.85}, "method": "HSE06", "net_spin_μB": 0, "structure": "One Se lies 2.16 Å beyond the sheet's outer plane of atoms, in line with a site of Se along the normal, with 1 Se at 2.24 Å."}, "run_times": ["r²SCAN+rVV10 single point in our DFT code (48 atoms): 22 s on 4 vCPUs (AMD EPYC).", "r²SCAN+rVV10 rough relaxations of the search, up to eight in turn, in our DFT code, 21 runs (49 atoms): 91 to 1,709 s each on 4 vCPUs (AMD EPYC, Intel Xeon).", "relaxations with a learned potential, and not DFT (49 atoms): 10 s on one shared H100.", "relaxations with the learned potential PET-MAD, and not DFT (49 atoms): 225 s on 16 vCPUs (AMD EPYC).", "r²SCAN+rVV10 single point in our DFT code, 7 runs (108 to 109 atoms): 36 to 500 s each on 16 vCPUs (AMD EPYC, Intel Xeon, Intel Xeon 6975P-C).", "r²SCAN+rVV10 relaxation in our DFT code, 11 runs (109 atoms): 83 to 454 s each on 16 vCPUs (AMD EPYC, AMD EPYC 9755, Intel Xeon).", "HSE06 single point in our DFT code (108 atoms): 206 s on 16 vCPUs (Intel Xeon).", "HSE06 relaxation in our DFT code, 12 runs (109 atoms): 12 to 91 s each on one H100.", "r²SCAN+rVV10 search for a lower electronic state in our DFT code, 7 runs (109 atoms): 215 to 2,707 s each on 16 vCPUs (AMD EPYC, Intel Xeon).", "HSE06 search for a lower electronic state in our DFT code, 6 runs (109 atoms): 42 to 94 s each on one H100.", "screened hybrid single point in our DFT code (108 atoms): 26 s on one H100.", "screened hybrid single point with a search for a lower electronic state in our DFT code, 5 runs (109 atoms): 46 to 118 s each on one H100.", "rev-vdW-DF2 single point in our DFT code (108 atoms): 39 s on 16 vCPUs (Intel Xeon).", "rev-vdW-DF2 relaxation with a search for a lower electronic state in our DFT code, 5 runs (109 atoms): 56 to 4,244 s each on 16 vCPUs (AMD EPYC, Intel Xeon).", "r²SCAN+rVV10 spin–orbit single point in our DFT code (108 atoms): 21 s on one H100.", "r²SCAN+rVV10 spin–orbit single point with a search for a lower electronic state in our DFT code, 5 runs (109 atoms): 20 to 55 s each on one H100."]}